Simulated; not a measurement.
{"formula": "Tl2PdSe2", "space_group": "Pbam", "property": "surface energy and work function", "of": {"face": "(1 1 0)", "termination": "Tl, with Se at 0.90 Å and Tl at 1.20 Å beneath it as cut"}, "method": {"name": "r²SCAN+rVV10 on a slab", "program": "dft", "known_error": "In our r²SCAN tests, work functions were 0.2 eV too low on average and up to 0.7 (37 faces of 16 crystals), and five elements' mean surface energies within 21% of measurement; compounds' are untested."}, "notes": ["The surface stress is rough: in our test on one face of a metal, it went from 0.8 to 1.9 N/m with the mesh and the thickness.", "The slab is bare and stoichiometric. A learned potential (PET-OMat) chose its cut and starting positions, from which r²SCAN+rVV10 relaxed it. A reconstruction may have been missed, and no other thickness was tried.", "The values leave out spin–orbit coupling."], "caution": "Some of these results are doubtful; see the notes after them.", "values": {"surface_energy_J_per_m2": 0.4, "work_function_eV": 3.74, "tensile_surface_stress_averaged_over_directions_N_per_m": 0.8, "outer_atoms_move_out_from_slab_middle_A": {"Tl": -0.17}}, "structure": {"cell": {"a": 6.035, "b": 11.373, "c": 3.695}, "sites": [["Tl", "4g", 0.1131, 0.347, 0], ["Pd", "2a", 0, 0, 0], ["Se", "4h", 0.1795, 0.1124, 0.5]], "relaxed_in": "r²SCAN+rVV10", "starting_structure": "a calculated one from the Materials Project", "slab": {"atoms": 30, "thickness_A": 16.0, "surface_cell": {"a": 3.69, "b": 12.88, "gamma": 90.0}}}, "ground_state": {"method": "r²SCAN+rVV10", "program": "dft", "energy_above_hull_meV_per_atom": 0, "magnetic_order": "none"}, "notes_on_the_results": {"notes": ["The atoms of so soft a crystal can stay where the learned potential left them, with forces under the limit, so the outer atoms' moves are unsure.", "The cut breaks 8.4 Tl–Se (3.24 Å) and 4.2 Tl–Pd (2.91 Å) bonds per nm², besides 8.4 Tl–Tl (3.74 Å) contacts, for the two new faces together.", "Another cut of this face gives 0.47 J/m².", "The remaining notes are on the crystal's structure and ground state.", "The ground state's bands, in r²SCAN+rVV10, touch or overlap only slightly, and that functional can close a real gap.", "Spin–orbit coupling takes the ground state's density of states at the Fermi level from 0.08 to 0.12 per eV per atom."]}, "run_times": {"this_property": ["The learned potential PET-OMat, first guess at the structure, which DFT may not use (10 atoms): 11 s on 4 vCPUs (AMD EPYC).", "The learned potential PET-OMat, screening and relaxations of candidate slabs, 3 runs (at most 112 atoms): from 18 s (1 face) to 6.4 min (14 faces) on 16 vCPUs (AMD EPYC), summing to 7.7 min.", "r²SCAN+rVV10 relaxation in a fixed cell, 5 runs (cell with vacuum): from 17 s (10 atoms, 60 k-points, 4 steps) to 2.1 min (30 atoms, 40 k-points, 6 steps) on 16 vCPUs, summing to 5.8 min.", "r²SCAN+rVV10 single point, 8 runs: from 11 s (10 atoms, 135 k-points, cell with vacuum) to 48 s (10 atoms, 975 k-points) on 16 vCPUs, summing to 4.2 min.", "r²SCAN+rVV10 single point with band energies (10 atoms, 135 k-points, bands at 26 k-points, cell with vacuum): 26 s on 16 vCPUs (Intel Xeon).", "Together these used 4.9 vCPU-hours.", "These runs were for 5 cuts of its faces together."]}}